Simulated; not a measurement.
{"defect": "a vacancy of O", "passivant": "2 H", "place": "5.6 Å into the amorphous SiO₂ from interface 1, strained Si₀.₇₅Ge₀.₂₅(001) under SiO₂", "stack": "SiO₂ on strained Si₀.₇₅Ge₀.₂₅(001)", "series": ["the passivants of one O vacancy (at O153, a vacancy of O) in a stack of SiO₂ on strained Si₀.₇₅Ge₀.₂₅(001), by the passivant", "2 H at the O vacancy of amorphous SiO₂ in a stack of SiO₂ on strained Si₀.₇₅Ge₀.₂₅(001), by its depth at interface 1, strained Si₀.₇₅Ge₀.₂₅(001) under SiO₂", "2 H, at the vacancy that O153 leaves in a stack of SiO₂ on Si(001) (model 3), and in stacks of the same bonding, by the channel's share of Ge"], "model": "The clean cell has 208 atoms and is 10.9 × 10.9 Å in the plane. It repeats 18 Å of Si₀.₇₅Ge₀.₂₅ and 12 Å of amorphous SiO₂, with no vacuum. In the plane the Si₀.₇₅Ge₀.₂₅ has r²SCAN's lattice constant of Si (a = 5.444 Å). The alloy is ordered, but its atoms that bond to the film's anions are all Si, and so are those that bear H. Its band edges are those of a 16-atom cell of another order, which in r²SCAN lay within 0.06 eV (about 10% of the gap) of the mean of six random 64-atom ones. The film is one small, fully bonded network of about 2.2 g/cm³, which stands in for the glass. The channel's atoms with one, two and three bonds to O number 2, 5 and 2 at interface 1, and 2, 5 and 0 at interface 2. The cell has the bonds of a model of SiO₂ on Si(001). That is one of 48 networks that were annealed by switching bonds under a model of springs, with six H atoms on chosen sorts of site. The learned potential PET-MAD relaxed the lowest, and r²SCAN chose among eight for a low energy, a clean gap, a small field in the channel and a usual density. The cell was aged until 47 anneals and pushes with PET-MAD proposed nothing that r²SCAN put 0.01 eV lower. r²SCAN then relaxed its atoms and its period. A real interface has many local structures, and this is only one. The disorder of so small a cell leaves a built-in field of about 0.5 V/nm in the film, in HSE06, which shifts its levels with depth. The alloy's order has two planes of pure Si and two of half Ge in turn, which a trend with depth will follow. The three planes beside interface 2 have no Ge.", "method": "Plane-wave PAW DFT in our DFT code, with waves that fade out about a cutoff of 510 eV and end at 561, the one k-point (¼, ¼, ¼) and 0.01 eV of Gaussian smearing. The meta-GGA r²SCAN and the screened hybrid HSE06 each relaxed all the atoms, at a fixed lattice. The learned potential PET-MAD, which knows no charge, relaxed 48 starts of the bare defect and 52 with the passivant, and proposed their forms. Rough neutral single points, and then the relaxed states' orbitals, suggested which charges could be stable with the Fermi level between about -1.7 and 2.4 eV on HSE06's scale below. No charge past ±4 was tried, nor past ±2 in a cell that differs from the clean one only by an O atom or an added H. r²SCAN relaxed the likeliest forms, and any that were built by rule, with the charge +2, +1 or 0 when bare and +2 or 0 with the passivant. In each charge that the bare defect or the passivated one held, it also relaxed any new form among the lowest two that another learned potential found from those forms and 32 or more distortions. For the bare and the passivated defect that search had two rounds, whose starts and forms are counted together, repeats included. The second had more and other distortions, and handed up to twice as many forms to r²SCAN. HSE06 relaxed the lowest of them, and further starts. Each charge's lowest state was then solved again with a free spin and a search for lower electronic states. A charge counts only if it stays at the defect, and its periodic images are removed by this study's own solution of Komsa and Pasquarello's model for layered dielectrics. The single points are only of the charges that HSE06 holds. So small a cell can't show a shallow level. A layer's band edges are calculated apart, in the same functional on a k-mesh, and lined up by the potential at its inner atoms. They are the bulk material's, and lack a thin layer's confinement, though a monolayer's are those of the lone sheet. A crystal's have r²SCAN's shift from spin–orbit coupling, which nothing else has, and a glass's lie in the tails of its bands. No energy has vibrations or temperature.", "known_errors": "Against 10 measured activation energies of H₂'s reaction with dangling bonds and of the H's loss, with zero-point terms, HSE06 was 0.35 eV off on average (16% of their size). That missed our marks, but beat predicting no change between like cases. The others' mean misses were: HISS 0.36 eV (17%), r²SCAN 0.39 eV (18%). At the Si and Ge of a channel, its barriers counted from H₂ in the gas were on average 0.33 eV too low (21%), and its energies to free an H atom 0.48 eV too high (18%). Some of the measured barriers count from H₂ dissolved in the oxide, which could move that first error by 0.1 eV (6%) either way. Those are all in Si, SiGe, SiC or SiO₂, and no other material's, passivant's or step's energy was checked. r²SCAN's anharmonic X–H stretches were on average 2.6% from 12 measured ones, some of them on free surfaces. That failed our check, as it did no better between like cases than predicting no change. Against 10 measured levels of dangling bonds at Si and SiC under SiO₂, HSE06 was 0.58 eV off on average (28% of the gap). That failed our check, as it did no better between like cases than predicting no change. On Si its +1/0 levels were on average 0.31 eV too low (28%), and its 0/−1 levels 0.13 eV too high (12%). On SiC those of a C adatom over a second-layer C, which may not be the measured centre, were 2.01 eV too high (62%). Against 46 measured levels of main-group defects in bulk crystals, placed in the middle of such stacks' channels, HSE06 gave a value for 43, and was 0.13 eV off on average (7% of the gap). That missed our marks, but beat predicting no change between like cases. Against 24 measured levels of transition metals placed likewise, HSE06 was 0.18 eV off on average (13% of the gap). That passed our check. Against 9 measured levels in insulators, which are less surely assigned, HSE06 gave a value for 7, and was 0.54 eV off on average (8% of the insulator's calculated gap), mostly too low. That missed our marks, but beat predicting no change between like cases. Against 36 measured valence offsets at insulators, HSE06 was 0.73 eV off on average (36% of their size), mostly too low. That missed our marks, but beat predicting no change between like cases. HSE06's isotropic hyperfine couplings were a median of 22% from 9 measured ones. That missed our marks, but beat predicting no change between like cases. A 4×4 k-mesh moved r²SCAN's formation energies of seven defects by up to 0.03 eV (about 1%) in a stack on Si that is 12 Å wide, and a Si vacancy's by 0.18 eV (about 5%) in one of 11 Å. The search for forms had one round unless the method says two, and it can miss a lower one, above all in a glass. After one round, a harder search put some charge over 0.1 eV lower in r²SCAN in 18 of 70 random defects, by 0.55 eV on average (19% of those formation energies) and up to 1.3. After two, a third round did so in 8 of 50 others, by 0.47 eV on average (23% of those formation energies) and up to 1.0. A state with fewer than two unpaired electrons had our DFT code's light search for lower electronic states, and its standard one lowered none of 180 such states. In 139 defects, VASP's r²SCAN levels on the same structures differed by 0.02 eV on average (0.8% of the first layer's HSE06 gap). In 73 cases drawn at random, a wider search from another seed found a passivated form over 0.1 eV lower in r²SCAN for 21, by up to 3.44 eV (74% of its binding energy). In 69 cases, VASP's r²SCAN binding energy on the same structures differed by 0.03 eV on average (0.5%).", "notes": ["The lone interstitial: In HSE06's charge +1 it brings the new bond O182–H209. In HSE06's charge −1 it brings the new bond Si116–H209.", "Bare: Other charges were tried only in r²SCAN, which gave none that HSE06 took up. This cell can't show a shallow level.", "Bare: The defect may have further levels in its own layer's wider gap, since a charge whose orbital lies in the bands of Si₀.₇₅Ge₀.₂₅ can't be kept on it here.", "With the passivant: Other charges were tried only in r²SCAN, which gave none that HSE06 took up. This cell can't show a shallow level.", "With the passivant: The defect may have further levels in its own layer's wider gap, since a charge whose orbital lies in the bands of Si₀.₇₅Ge₀.₂₅ can't be kept on it here.", "With the passivant: In charge 0 it lies 5.6 Å into the amorphous SiO₂ from interface 2, strained Si₀.₇₅Ge₀.₂₅(001) under SiO₂."], "conventions": "Edges, levels and orbitals count from each functional's own valence edge of Si₀.₇₅Ge₀.₂₅, where that layer comes nearest to the bare defect, though a lone interstitial inside that layer counts from the edge at its own place. A built-in field makes that edge vary with depth, which moves any energy that changes the charge. A binding energy is what it takes to remove the passivant, and a reaction energy is negative where passivation gives energy off. An energy at an edge or at mid-gap has the Fermi level there in Si₀.₇₅Ge₀.₂₅, and each defect in its lowest held charge. Atoms keep their numbers in the clean stack, added ones follow those, and z runs across the layers. Each near atom is at its periodic image nearest the defect, so a bond may cross the cell's edge. An IAO charge is an atom's charge in our DFT code's intrinsic atomic orbitals.", "band_edges_eV": {"HSE06": {"Si₀.₇₅Ge₀.₂₅": {"valence": 0.0, "conduction": 0.91}, "amorphous SiO₂": {"valence": -4.08, "conduction": 3.4}}, "HISS": {"Si₀.₇₅Ge₀.₂₅": {"valence": 0.0, "conduction": 1.17}, "amorphous SiO₂": {"valence": -4.6, "conduction": 3.95}}, "TASK": {"Si₀.₇₅Ge₀.₂₅": {"valence": 0.0, "conduction": 0.84}, "amorphous SiO₂": {"valence": -3.87, "conduction": 4.62}}, "r²SCAN": {"Si₀.₇₅Ge₀.₂₅": {"valence": 0.0, "conduction": 0.57}, "amorphous SiO₂": {"valence": -3.47, "conduction": 2.9}}, "G₀W₀ from HSE06, in the bulk crystal, on HSE06's scale, with no like correction to the defect's levels": {"known_error": "G₀W₀'s edges aren't shown to be better than the hybrids'. It has no vertex terms or vibrations, its gap of Si is 1.41 eV, or 26% over the 1.12 measured at room temperature, and a start from r²SCAN made seven crystals' gaps 6 to 15% narrower.", "Si₀.₇₅Ge₀.₂₅": {"valence": -0.55, "conduction": 0.63}}}, "binding_energy_eV": {"against 2 free H atoms": {"with both in charge 0": {"HSE06": 5.76, "HISS": 6.14, "r²SCAN": 5.86}, "at the valence edge": {"HSE06": 5.76, "HISS": 6.14, "r²SCAN": 5.86}, "at mid-gap": {"HSE06": 5.76, "HISS": 6.14, "r²SCAN": 5.86}, "at the conduction edge": {"HSE06": 5.76, "HISS": 6.14, "r²SCAN": 5.86}}, "against 2 separate atoms of interstitial H, as found at one place 5.4 Å into the amorphous SiO₂": {"at the valence edge, where HSE06 gives that the charge +1": {"HSE06": 4.14, "r²SCAN": 4.71}, "at mid-gap, where HSE06 gives that the charge +1": {"HSE06": 5.06, "r²SCAN": 4.93}, "at the conduction edge, where HSE06 gives that the charge −1": {"HSE06": 4.43, "r²SCAN": 4.36}}}, "reaction_energy_at_mid-gap_eV": {"exchanging atoms with H₂ molecules": {"HSE06": -1.23, "HISS": -1.61, "r²SCAN": -1.19}}, "effect on the gap of Si₀.₇₅Ge₀.₂₅": {"bare, it is neutral across the gap; with the passivant, it is neutral across the gap": ["HSE06", "HISS", "r²SCAN"]}, "lowest_held_charges_as_the_Fermi_level_rises_through_that_gap": {"bare": {"HSE06": ["0"], "HISS": ["0"], "TASK": ["0"], "r²SCAN": ["0"]}, "passivated": {"HSE06": ["0"], "HISS": ["0"], "r²SCAN": ["0"]}}, "charge_transition_levels_eV": {"bare": "No deep level was found.", "passivated": "No deep level was found."}, "agreement_of_the_functionals": {"spread_of_the_binding_energy_at_mid-gap": "0.38 eV, or 7% of HSE06's binding energy", "all_give_the_reaction_with_the_elements_one_sign": true, "all_give_one_effect_on_the_gap": true}, "bare_at_mid-gap_in_HSE06": [{"charge": "0", "net_spin_moment_mu_B": 0, "atoms": [{"atom": "Si118", "bonds_angstrom": {"O176": 1.612, "O194": 1.644, "O159": 1.651, "Si137": 2.52}, "bond_angles_degrees": [105.8, 106.0, 107.3, 107.6, 107.8, 121.7], "iao_charge": 1.4, "iao_charge_in_the_clean_stack": 1.86}, {"atom": "Si137", "bonds_angstrom": {"O198": 1.631, "O193": 1.637, "O201": 1.648, "Si118": 2.52}, "bond_angles_degrees": [102.2, 102.5, 109.4, 109.5, 112.9, 120.2], "iao_charge": 1.4, "iao_charge_in_the_clean_stack": 1.85}], "distances_across_the_defect_angstrom": {"Si118–Si137": 2.52}, "new_bonds_angstrom": {"Si118–Si137": 2.52}, "largest_move_of_a_host_atom_angstrom": {"within 5 Å": 0.43, "beyond": 0.41}, "included_correction_for_periodic_images_eV": 0.0}], "passivated_in_HSE06": [{"charge": "0", "net_spin_moment_mu_B": 0, "atoms": [{"atom": "H209", "bonds_angstrom": {"Si118": 1.459}, "iao_charge": -0.18}, {"atom": "H210", "bonds_angstrom": {"Si137": 1.463}, "iao_charge": -0.17}, {"atom": "Si118", "bonds_angstrom": {"H209": 1.459, "O159": 1.607, "O176": 1.616, "O194": 1.641}, "bond_angles_degrees": [108.0, 108.2, 109.2, 109.8, 110.1, 111.7], "iao_charge": 1.58, "iao_charge_in_the_clean_stack": 1.86}, {"atom": "Si137", "bonds_angstrom": {"H210": 1.463, "O201": 1.618, "O198": 1.619, "O193": 1.627}, "bond_angles_degrees": [104.9, 108.3, 108.6, 109.6, 110.8, 114.7], "iao_charge": 1.59, "iao_charge_in_the_clean_stack": 1.85}], "distances_across_the_defect_angstrom": {"Si118–Si137": 4.7}, "new_bonds_angstrom": {"Si118–H209": 1.46, "Si137–H210": 1.46}, "largest_move_of_a_host_atom_angstrom": {"within 5 Å": 1.4, "beyond": 0.2}, "included_correction_for_periodic_images_eV": 0.0, "near_atoms_angstrom": {"O176": [1.43, 0.6, -0.02], "Si118": [0.74, 0.36, 1.42], "H210": [-0.74, -0.39, -1.48], "O194": [0.34, -1.23, 1.52], "O159": [-0.55, 1.31, 1.55], "H209": [1.67, 0.71, 2.48], "Si137": [-1.6, -1.17, -2.36], "Si121": [2.96, 0.88, -0.46], "Si116": [0.32, -2.13, 2.87], "O193": [-1.68, -2.69, -1.77], "O179": [0.68, 2.43, -2.82], "O198": [-3.09, -0.54, -2.42], "O195": [3.76, 1.51, 0.79], "O201": [-1.04, -1.06, -3.87], "O146": [1.38, -1.38, 3.86], "O199": [3.38, 2.69, 3.15], "Si112": [4.47, 2.24, 2.04], "Si139": [2.85, -1.83, 4.37], "O185": [1.33, 2.46, 4.82], "Si129": [2.42, 3.48, 4.19], "O160": [3.7, -0.62, 5.0]}}], "hydrogen's_vibrations_in_r²SCAN": {"charge": "0", "stretches_with_only_that_bond's_atoms_moving_per_cm": [{"bond": "Si137–H210", "length_angstrom": 1.463, "with_H": {"harmonic": 2328, "anharmonic_fundamental": 2266}, "with_D": {"harmonic": 1675, "anharmonic_fundamental": 1643}}], "harmonic_modes_of_its_H_with_all_other_atoms_held_per_cm": [808, 847, 855, 900, 2292, 2316], "their_zero_point_energy_eV": {"H": 0.497, "D": 0.352}}, "higher_forms_with_the_passivant": {"charge 0": {"r²SCAN": [{"eV_higher": 0.23, "net_spin_moment_mu_B": 0, "new_bonds_angstrom": {"Si118–H210": 1.46, "Si137–H209": 1.46}}, {"eV_higher": 2.12, "net_spin_moment_mu_B": 0, "new_bonds_angstrom": {"Si118–Si140": 2.43, "Si137–H210": 1.46, "O159–H209": 0.96}, "broken_bonds_angstrom": {"Si140–O159": 3.03}}]}}, "run_times": ["r²SCAN relaxation in our DFT code, 33 runs (207 to 209 atoms): 37 to 636 s each on 16 vCPUs (AMD EPYC, AMD EPYC 9755, Intel Xeon).", "search of the defect's forms with the learned potential PET-MAD, 6 runs (207 to 209 atoms): 130 to 643 s each on 16 vCPUs (AMD EPYC, Intel Xeon).", "r²SCAN single point with a search for lower states in our DFT code, 5 runs (207 to 209 atoms): 95 to 193 s each on 16 vCPUs (AMD EPYC, Intel Xeon).", "r²SCAN rough single points on the proposed forms in our DFT code, 10 runs (207 to 209 atoms): 33 to 132 s each on 16 vCPUs (AMD EPYC, AMD EPYC 9755, Intel Xeon, Intel Xeon 6975P-C).", "relaxations with a learned potential, and not DFT, 10 runs (207 to 209 atoms): 4 to 17 s each on one shared H100.", "HSE06 relaxation in our DFT code, 2 runs (207 to 208 atoms): 221 to 366 s each on 16 vCPUs (AMD EPYC, AMD EPYC 9755).", "HSE06 single point with a search for lower states in our DFT code, 2 runs (208 to 209 atoms): 30 to 34 s each on one H100.", "HSE06 single point with a search for lower states in our DFT code (207 atoms): 554 s on 32 vCPUs (AMD EPYC).", "HISS single point with a search for lower states in our DFT code (207 atoms): 1,538 s on 32 vCPUs (Intel Xeon).", "HISS single point with a search for lower states in our DFT code (208 atoms): 58 s on one H200.", "TASK single point with a search for lower states in our DFT code, 2 runs (207 to 208 atoms): 91 to 103 s each on 16 vCPUs (AMD EPYC).", "r²SCAN relaxation in our DFT code, 10 runs (209 atoms): 12 to 21 s each on one H100.", "r²SCAN single point with a search for lower states in our DFT code (209 atoms): 11 s on one H100.", "HSE06 relaxation in our DFT code (209 atoms): 17 s on one H100.", "HISS single point with a search for lower states in our DFT code (209 atoms): 58 s on one H100.", "r²SCAN displacements of hydrogen in our DFT code (209 atoms): 686 s on 16 vCPUs (Intel Xeon 6975P-C).", "HSE06 relaxation in our DFT code, 4 runs (209 atoms): 12 to 27 s each on one H200.", "HSE06 single point with a search for lower states in our DFT code, 3 runs (209 atoms): 30 to 31 s each on one H200."]}